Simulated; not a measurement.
{"formula": "CuPd3Se6", "space_group": "R3", "property": "relaxed structure and formation energy", "method": {"name": "r²SCAN", "program": "dft", "known_error": "On compounds other than oxides and halides in our tests, it missed measured formation enthalpies by 0.06 eV per atom and volumes by 1.6% on average. Its competing phases and elements may have used any of our builds. Put on one zero, their energies agreed within 0.13 meV per atom in nine of ten, but about one magnetic run in fifty ended in another state."}, "notes": ["A learned potential took the relaxation's first steps, and DFT finished it. No distortion of lower symmetry was looked for, except any that an order of spins or orbitals brings, so the crystal may be unstable against one.", "The hull is built from a list of measured and predicted phases of these elements, in the same method. Most of those were relaxed by a learned potential and then loosely by DFT, which in a few left the potential's cell as it was.", "In our tests the cohesive energies of 22 transition metals missed by 0.4 eV per atom on average, and a compound carries its elements' errors in proportion.", "The states at the Fermi level are averaged over about 0.1 eV.", "A label such as Pd1 counts that element's sites, in the structure's order.", "The formation energy is relative to fcc Cu, fcc Pd (ferromagnetic in r²SCAN, unlike the real metal; the moments lower that metal by about 10 meV per Pd atom) and trigonal Se.", "Our list of phases has no other structure of this formula, so none was compared."], "structure": {"cell": {"a": 6.428, "c": 16.8}, "sites": [["Cu", "3a", 0, 0, 0], ["Pd", "3a", 0, 0, 0.1982], ["Pd", "3a", 0, 0, 0.5068], ["Pd", "3a", 0, 0, 0.7011], ["Se", "9b", 0.0007, 0.3067, 0.6024], ["Se", "9b", 0.0072, 0.6999, 0.1002]], "relaxed_in": "r²SCAN", "before_relaxation": {"source": "a calculated one from the Alexandria database", "space_group": "R3", "cell": {"a": 6.514, "c": 16.735}, "sites": [["Cu", "3a", 0, 0, 0], ["Pd", "3a", 0, 0, 0.2005], ["Pd", "3a", 0, 0, 0.5069], ["Pd", "3a", 0, 0, 0.7035], ["Se", "9b", 0.0005, 0.3058, 0.6039], ["Se", "9b", 0.0074, 0.7014, 0.1011]]}}, "values": {"formation_energy_eV_per_atom": -0.245, "energy_above_hull_meV_per_atom": 69, "cohesive_energy_eV_per_atom": 3.38, "band_gap_eV": 0.0, "states_at_fermi_level_per_eV_per_atom": 0.48, "unenhanced_sommerfeld_coefficient_mJ_per_K2_per_mol_of_atoms": 1.14, "density_g_per_cm3": 7.1, "volume_Å3_per_atom": 20.04, "magnetic_order": "none", "dimensions_of_bonding": 3, "is_polar": true, "nearest_neighbours_Å": {"Cu–Se": 2.48, "Pd–Se": 2.53}, "neighbours": {"Cu": "6 Se (3 at 2.48 and 3 at 2.58 Å) [CuSe₆ octahedron, angles 82 to 102°]", "Pd1": "6 Se (3 at 2.53 and 3 at 2.55 Å) [PdSe₆ octahedron, angles 83 to 100°]", "Pd2": "6 Se (3 at 2.53 and 3 at 2.54 Å) [PdSe₆ octahedron, angles 84 to 98°]", "Pd3": "6 Se (3 at 2.53 and 3 at 2.57 Å) [PdSe₆ octahedron, angles 83 to 102°]", "Se1": "1 Cu at 2.48 Å and 3 Pd (1 at 2.53, 1 at 2.54 and 1 at 2.57 Å)", "Se2": "3 Pd (2 at 2.53 and 1 at 2.55 Å) and 1 Cu at 2.58 Å"}, "shortest_distances_of_other_pairs_Å": {"Pd–Pd": 3.26, "Cu–Pd": 3.33}, "lowest_mixture_of_other_formulas": [{"formula": "PdSe2", "space_group": "Pbca", "share_of_atoms": 0.6, "formation_energy_eV_per_atom": -0.325, "structure_is_from": "the Materials Project"}, {"formula": "CuSe", "space_group": "P-3m1", "share_of_atoms": 0.2, "formation_energy_eV_per_atom": -0.203, "structure_is_from": "our own calculations"}, {"formula": "PdSe", "space_group": "P4_2/m", "share_of_atoms": 0.2, "formation_energy_eV_per_atom": -0.389, "structure_is_from": "the Materials Project"}], "energy_above_that_mixture_meV_per_atom": 69}, "notes_on_the_results": {"notes": ["Through its 6 Se, Cu shares a face with 1 Pd, edges with 3 Pd, and corners with 9 Pd. Through its 6 Se, Pd1 shares a face with 1 Cu, edges with 3 Pd, and corners with 3 Cu and 6 Pd (Pd–Se–Pd 131 to 133°). Through its 6 Se, Pd2 shares a face with 1 Pd, edges with 3 Pd, and corners with 6 Cu and 3 Pd (Pd–Se–Pd 120°). Through its 6 Se, Pd3 shares a face with 1 Pd, edges with 3 Cu, and corners with 9 Pd (Pd–Se–Pd 120 to 133°).", "No lower state came from starting with parallel or opposed spins."]}, "run_times": {"relaxation_and_ground_state": ["The learned potential PET-MAD, first guess at the structure, which DFT may not use (10 atoms): 14 s on 4 vCPUs (AMD EPYC).", "r²SCAN single point, 7 runs (10 atoms): from 16 s (4×4×4 k-mesh, spin-polarised) to 29 s (196 k-points, spin-polarised, light settings) on 4 vCPUs (AMD EPYC), summing to 2.6 min.", "r²SCAN single point, 5 runs: from 10 s (10 atoms, 448 k-points) to 58 s (20 atoms, 108 k-points, spin-polarised, light settings) on 16 vCPUs, summing to 2.7 min.", "r²SCAN relaxation (10 atoms, 6×6×6 k-mesh, 6 steps): 15 s on 16 vCPUs (AMD EPYC).", "r²SCAN single point with band energies (10 atoms, 6×6×6 k-mesh, bands at 172 k-points): 23 s on 16 vCPUs (AMD EPYC).", "Together these used 65 vCPU-minutes."]}}